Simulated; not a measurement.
{"formula": "ScCoNiSi2", "space_group": "I-4m2", "property": "Bader charges", "method": {"name": "r²SCAN, with Bader's analysis of the density", "program": "our DFT code", "known_error": "In our tests on over 100 crystals, our DFT code's and VASP's mean charges of an element differed by 0.01 e in the median, and by about 0.3 e at most, in perchlorates, where our DFT code's match a calculation with all the electrons."}, "notes": ["A Bader charge is not an oxidation state: in a salt it's usually smaller, and in an alloy it also counts how the atoms share the space.", "Our own script averages the atoms' charges, and gives any maximum of the density on a bond between two like atoms of a non-metal or metalloid to those atoms.", "Electrons between the atoms, as in an electride, count as an atom's unless the density has a maximum there.", "The remaining notes are on the crystal's structure and ground state.", "r²SCAN puts the magnetic metals Cr, Fe and Co too low in energy beside many of their compounds, so one that has been made can seem unstable, most of all where that element is among its competing phases.", "r²SCAN can give a metal moments that are too large, or that the real one lacks, and can choose the wrong order."], "values": {"mean_charges_e": {"Sc": 1.63, "Co": -0.6, "Ni": -0.68, "Si": -0.17}, "mean_basin_volumes_Å3": {"Sc": 10.8, "Co": 13.7, "Ni": 13.7, "Si": 15.0}}, "structure": {"cell": {"a": 3.791, "c": 9.511}, "sites": [["Sc", "2a", 0, 0, 0], ["Co", "2c", 0, 0.5, 0.25], ["Ni", "2d", 0, 0.5, 0.75], ["Si", "4e", 0, 0, 0.3767]], "relaxed_in": "r²SCAN", "starting_structure": "a calculated one from the Alexandria database"}, "ground_state": {"method": "r²SCAN", "program": "our DFT code", "energy_above_hull_meV_per_atom": 1, "magnetic_order": "ferromagnetic"}, "run_times": {"this_property": ["Our DFT code, r²SCAN single point with Bader charges (5 atoms, 1,568 k-points, spin-polarised): 56 s on 4 vCPUs (AMD EPYC)."]}}